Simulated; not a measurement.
{"material": "amorphous SiO₂/largely crystalline HfO₂ with an oxide layer of 75% Mg and 25% V", "family": "dipole layers between amorphous silica and largely crystalline hafnia", "design": {"dopant": "V", "codopant": "Mg", "share": 75}, "added_cations_1e14_per_cm2": {"Mg": 5.44, "V": 1.81}, "method": "Learned potentials made this structure. NEP89 quenched the two films, and PET-MAD relaxed them, and then, with every mass set to 25 u, melted the middle of the stack at 5000 K, held it at 3200 K for 4.5 ps, cooled it to 1400 K in 9 ps and then to 100 K, and relaxed it. r²SCAN at 500 eV (PAW, Γ point, dipole correction) then relaxed it for up to 12 steps, towards 0.12 eV/Å. Atoms tagged 0 stayed where the potentials put them, and those tagged 2 moved as one body. The undoped stacks' and crystalline oxides' values were calculated beforehand in the DFT code, with the same PAW files. A threshold shift is the vacuum step of a blank, which is the same stack with a layer of HfO₂, less this stack's.", "check_against_measurements": "This method missed its check: for six elements, differences between mean shifts were 0.32 V off, where 0.25 was allowed and predicting no change gives 0.44. That supports a large change's direction, and not its size. The other quantities are unchecked. No measured shift was compared for V.", "limits": "There is no silicon channel, gate metal or fixed charge, and the layer was put at the interface by hand. The potentials have no explicit long-range electrostatics. PET-MAD's energies favour large dipoles more than r²SCAN's do, so it probably exaggerates differences between layers. The slab's free faces can set its gap. The melt's height is fixed by an assumed volume for each oxide, which the added thickness mostly repeats.", "note": "This is one small glass. Its step scatters from glass to glass by 0.6 to 1.2 V, depending on the layer, so only the mean of many is a prediction. A state's shares are as the DFT code divides it among the atoms, and another division would give other shares.", "zero_of_the_shifts": "The blank only adds HfO₂ to HfO₂, which should shift nothing, yet its vacuum step lies 0.26 ± 0.05 V from that of the stack with no layer, for an unknown cause. So the zero of these shifts is unsure by about that much, and those from the blank were mostly more negative than the measured ones.", "threshold_shift_of_all_cells_V": {"mean": -0.298, "standard_error": 0.081, "cells": 127, "mean_from_the_stack_with_no_layer": -0.029}, "r2SCAN": {"vacuum_step_hafnia_less_silica_eV": -1.263, "slab_gap_eV": 2.04, "highest_filled_state_shares": {"O": 0.93, "Si": 0.04, "Hf": 0.0, "Mg": 0.02, "V": 0.0}, "lowest_empty_state_shares": {"O": 0.24, "Si": 0.0, "Hf": 0.03, "Mg": 0.01, "V": 0.72}, "threshold_shift_V": -0.433, "largest_force_left_eV_per_angstrom": 0.087, "dopants": {"Mg": {"effective_coordination_number": 3.98, "oxygen_bond_angstrom": 2.005, "share_of_its_oxygens_on_Si": 0.26, "share_of_its_oxygens_on_Hf": 0.65}, "V": {"effective_coordination_number": 3.9, "oxygen_bond_angstrom": 1.727, "share_of_its_oxygens_on_Si": 0.0, "share_of_its_oxygens_on_Hf": 0.78}}, "Si_O_Si_bridges": 45, "oxygens_on_one_Si": 6, "O_O_bonds": 0}, "structure_from_the_learned_potentials": {"cell_angstrom": [10.5, 10.5, 28.0], "elements": "O O O O O Si Si O O O O O O O Si O O Si O O O Si Si Si Si O O Si O O O Si O Si O O O O O O O Si O O O Si O Si O O Si Si O O Si O Si O O Si Si O O O Si O Si O O Si O Si O O O O Hf Hf O Hf Hf O O O O O O O O Hf O O Hf Hf O Hf O Hf Hf O O O Hf O Hf Hf O Hf O Hf O O O O Hf O Hf Hf O Hf O Hf O Hf O O O O O O O O O O O O O O O Hf Hf Hf O O O O O Mg Mg O O Mg O O O V Mg Mg O V O Mg O", "tags": "0001000011000001111000010111010011111001001001101011111011010011100111102112122122111112222121222111112112221121221212221112111222121122212121121111111111111111111", "positions_angstrom": [[8.595, 2.858, 5.034], [7.49, 2.323, 7.344], [4.572, 2.184, 7.628], [2.924, 9.188, 13.242], [8.938, 7.068, 8.285], [7.246, 3.088, 5.935], [4.482, 1.883, 6.039], [7.182, 4.684, 6.218], [7.995, 3.425, 11.601], [4.93, 10.464, 9.129], [0.291, 10.341, 7.698], [3.583, 8.041, 5.582], [9.866, 8.601, 5.992], [5.073, 6.066, 6.146], [10.054, 2.414, 5.636], [10.27, 4.808, 11.309], [4.312, 6.199, 12.208], [4.915, 1.613, 9.156], [3.414, 5.143, 9.824], [5.875, 2.416, 5.355], [7.478, 7.368, 6.184], [3.532, 6.531, 6.186], [8.811, 2.454, 8.266], [1.362, 9.134, 13.964], [6.568, 6.095, 6.721], [8.946, 3.753, 9.186], [3.013, 9.839, 10.661], [3.918, 2.479, 11.823], [2.935, 6.519, 7.707], [2.001, 6.633, 11.495], [10.207, 0.818, 5.298], [3.209, 9.513, 6.17], [3.776, 2.178, 10.214], [9.767, 8.921, 11.563], [0.327, 9.397, 12.712], [3.198, 5.572, 14.818], [8.97, 1.142, 9.171], [2.65, 5.409, 5.372], [6.499, 6.269, 8.342], [6.311, 2.122, 9.867], [4.184, 0.282, 5.794], [2.167, 3.931, 5.913], [0.955, 5.859, 9.291], [8.343, 9.506, 7.811], [10.048, 2.59, 7.246], [7.646, 6.84, 9.328], [7.008, 1.106, 12.302], [9.527, 10.202, 8.708], [7.992, 5.753, 10.447], [0.786, 3.398, 5.21], [3.584, 6.44, 10.817], [3.849, 9.944, 12.073], [10.031, 9.543, 10.087], [4.019, 7.732, 9.859], [0.556, 6.167, 10.843], [2.064, 4.099, 7.548], [3.776, 9.289, 9.301], [0.94, 10.162, 15.178], [1.741, 9.798, 5.574], [8.834, 4.399, 10.647], [8.673, 8.107, 7.016], [3.147, 9.31, 7.772], [10.037, 7.341, 11.268], [3.901, 0.993, 12.558], [6.798, 8.484, 11.696], [3.262, 2.797, 5.509], [2.335, 5.307, 8.618], [7.026, 8.126, 10.096], [7.412, 7.83, 16.089], [6.75, 2.38, 11.454], [8.247, 9.267, 12.04], [0.245, 10.005, 6.108], [3.922, 2.729, 22.899], [5.318, 4.418, 17.469], [7.79, 9.38, 18.358], [1.481, 2.728, 22.96], [9.784, 0.973, 15.803], [2.63, 4.478, 22.534], [9.13, 7.978, 20.945], [1.401, 9.646, 17.564], [0.042, 6.227, 21.435], [9.171, 9.733, 22.896], [5.172, 7.767, 17.247], [10.372, 2.98, 19.207], [2.289, 4.794, 17.576], [3.05, 0.257, 16.941], [2.561, 9.759, 19.199], [9.17, 2.732, 22.898], [6.729, 2.73, 22.953], [2.629, 0.978, 22.533], [6.41, 0.98, 21.135], [4.562, 6.2, 19.308], [7.876, 4.48, 22.527], [3.822, 4.32, 18.815], [1.48, 9.726, 22.958], [0.043, 2.73, 21.43], [9.133, 0.986, 20.942], [4.484, 4.376, 13.992], [3.838, 0.878, 18.782], [7.771, 6.313, 18.31], [8.485, 2.258, 14.793], [8.276, 1.355, 17.186], [2.629, 7.977, 22.536], [5.112, 9.621, 19.144], [1.03, 3.134, 17.579], [5.292, 6.23, 21.425], [6.406, 4.48, 21.136], [7.877, 7.979, 22.528], [9.05, 4.813, 14.319], [6.602, 2.683, 17.678], [3.882, 0.98, 20.948], [10.07, 8.333, 16.922], [6.73, 6.23, 22.951], [3.923, 9.732, 22.905], [9.128, 7.986, 18.836], [3.881, 7.984, 20.948], [3.815, 8.029, 18.835], [7.879, 0.98, 22.525], [1.158, 0.979, 21.144], [0.045, 9.728, 21.429], [10.2, 6.256, 19.344], [8.969, 4.659, 18.793], [2.64, 2.529, 18.681], [5.292, 2.73, 21.426], [4.665, 2.828, 15.118], [7.705, 4.173, 16.652], [7.729, 3.093, 19.156], [1.156, 4.48, 21.148], [1.482, 6.227, 22.966], [3.925, 6.23, 22.902], [10.39, 9.572, 19.231], [6.73, 9.731, 22.953], [0.258, 2.761, 15.639], [2.309, 7.793, 17.514], [9.127, 4.486, 20.943], [3.878, 4.484, 20.946], [9.171, 6.229, 22.907], [5.08, 2.673, 19.299], [1.158, 7.974, 21.147], [6.223, 9.542, 17.18], [5.291, 9.731, 21.43], [6.311, 6.046, 16.81], [5.462, 0.997, 17.466], [6.408, 7.981, 21.136], [3.072, 3.519, 12.669], [1.491, 7.655, 14.588], [0.39, 0.992, 17.51], [4.386, 0.995, 15.598], [7.178, 0.427, 14.006], [5.426, 3.176, 12.084], [6.776, 7.255, 12.644], [7.645, 6.137, 13.783], [8.692, 9.96, 14.918], [10.085, 4.568, 17.071], [9.278, 7.34, 14.313], [9.093, 3.749, 15.528], [2.04, 6.338, 16.189], [2.874, 6.893, 13.404], [5.906, 10.248, 15.309], [8.941, 8.342, 15.528], [5.365, 9.332, 11.926], [9.26, 1.005, 18.916], [6.121, 5.527, 14.896]]}, "structure_after_r2SCAN": {"cell_angstrom": [10.5, 10.5, 28.0], "elements": "O O O O O Si Si O O O O O O O Si O O Si O O O Si Si Si Si O O Si O O O Si O Si O O O O O O O Si O O O Si O Si O O Si Si O O Si O Si O O Si Si O O O Si O Si O O Si O Si O O O O Hf Hf O Hf Hf O O O O O O O O Hf O O Hf Hf O Hf O Hf Hf O O O Hf O Hf Hf O Hf O Hf O O O O Hf O Hf Hf O Hf O Hf O Hf O O O O O O O O O O O O O O O Hf Hf Hf O O O O O Mg Mg O O Mg O O O V Mg Mg O V O Mg O", "tags": "0001000011000001111000010111010011111001001001101011111011010011100111102112122122111112222121222111112112221121221212221112111222121122212121121111111111111111111", "positions_angstrom": [[8.595, 2.858, 5.034], [7.49, 2.323, 7.344], [4.572, 2.184, 7.628], [3.018, 9.095, 13.154], [8.938, 7.068, 8.285], [7.246, 3.088, 5.935], [4.482, 1.883, 6.039], [7.182, 4.684, 6.218], [7.976, 3.453, 11.56], [4.981, 10.448, 9.089], [0.291, 10.341, 7.698], [3.583, 8.041, 5.582], [9.866, 8.601, 5.992], [5.073, 6.066, 6.146], [10.054, 2.414, 5.636], [10.301, 4.792, 11.273], [4.398, 6.111, 12.108], [4.929, 1.597, 9.121], [3.437, 5.106, 9.785], [5.875, 2.416, 5.355], [7.478, 7.368, 6.184], [3.532, 6.531, 6.186], [8.811, 2.454, 8.266], [1.435, 9.015, 13.793], [6.568, 6.095, 6.721], [8.944, 3.771, 9.161], [3.038, 9.84, 10.612], [3.92, 2.418, 11.794], [2.935, 6.519, 7.707], [2.062, 6.606, 11.449], [10.207, 0.818, 5.298], [3.209, 9.513, 6.17], [3.78, 2.09, 10.202], [9.803, 8.893, 11.5], [0.416, 9.387, 12.572], [3.343, 5.535, 14.741], [8.976, 1.146, 9.179], [2.65, 5.409, 5.372], [6.499, 6.269, 8.342], [6.304, 2.214, 9.757], [4.184, 0.282, 5.794], [2.167, 3.931, 5.913], [0.96, 5.859, 9.272], [8.343, 9.506, 7.811], [10.048, 2.59, 7.246], [7.656, 6.835, 9.313], [7.005, 1.049, 12.046], [9.527, 10.202, 8.708], [8.01, 5.77, 10.46], [0.786, 3.398, 5.21], [3.632, 6.41, 10.755], [3.893, 9.918, 12.005], [10.067, 9.522, 10.044], [4.061, 7.723, 9.829], [0.601, 6.152, 10.83], [2.064, 4.099, 7.548], [3.816, 9.282, 9.27], [1.024, 10.027, 15.0], [1.741, 9.798, 5.574], [8.857, 4.406, 10.621], [8.673, 8.107, 7.016], [3.147, 9.31, 7.772], [10.07, 7.32, 11.212], [3.918, 0.944, 12.577], [6.822, 8.513, 11.62], [3.262, 2.797, 5.509], [2.335, 5.307, 8.618], [7.062, 8.149, 10.036], [7.463, 7.727, 15.731], [6.752, 2.399, 11.337], [8.289, 9.268, 11.98], [0.245, 10.005, 6.108], [3.949, 2.633, 22.49], [5.369, 4.365, 17.097], [7.877, 9.322, 17.929], [1.508, 2.633, 22.551], [9.858, 0.906, 15.466], [2.657, 4.382, 22.125], [9.157, 7.882, 20.536], [1.447, 9.552, 17.22], [0.069, 6.131, 21.026], [9.198, 9.637, 22.486], [5.188, 7.704, 16.835], [10.389, 2.895, 18.818], [2.298, 4.706, 17.278], [3.146, 0.135, 16.552], [2.63, 9.691, 18.825], [9.197, 2.636, 22.489], [6.756, 2.634, 22.544], [2.656, 0.882, 22.124], [6.437, 0.884, 20.725], [4.636, 6.118, 18.9], [7.903, 4.384, 22.118], [3.871, 4.228, 18.43], [1.508, 9.63, 22.549], [0.07, 2.634, 21.02], [9.16, 0.89, 20.533], [4.579, 4.304, 13.875], [3.907, 0.789, 18.372], [7.792, 6.222, 17.945], [8.586, 2.166, 14.387], [8.344, 1.32, 16.777], [2.656, 7.881, 22.126], [5.178, 9.523, 18.759], [1.075, 3.033, 17.225], [5.318, 6.134, 21.016], [6.433, 4.384, 20.727], [7.904, 7.883, 22.118], [9.149, 4.724, 13.953], [6.606, 2.618, 17.227], [3.909, 0.884, 20.539], [10.131, 8.119, 16.568], [6.757, 6.135, 22.542], [3.95, 9.636, 22.496], [9.161, 7.873, 18.447], [3.908, 7.888, 20.539], [3.865, 7.946, 18.442], [7.906, 0.884, 22.116], [1.185, 0.883, 20.735], [0.072, 9.632, 21.02], [10.235, 6.151, 18.939], [8.995, 4.553, 18.386], [2.698, 2.423, 18.267], [5.319, 2.634, 21.017], [4.886, 2.738, 14.971], [7.782, 4.098, 16.251], [7.722, 3.027, 18.723], [1.183, 4.385, 20.739], [1.51, 6.132, 22.557], [3.952, 6.134, 22.493], [10.434, 9.456, 18.843], [6.757, 9.635, 22.544], [0.352, 2.671, 15.276], [2.333, 7.699, 17.182], [9.154, 4.39, 20.534], [3.906, 4.388, 20.536], [9.198, 6.133, 22.498], [5.115, 2.584, 18.888], [1.185, 7.878, 20.737], [6.278, 9.457, 16.792], [5.318, 9.635, 21.021], [6.329, 6.006, 16.478], [5.554, 0.886, 17.091], [6.434, 7.885, 20.727], [3.068, 3.453, 12.629], [1.51, 7.518, 14.355], [0.427, 0.899, 17.183], [4.458, 0.87, 15.174], [7.333, 0.35, 13.718], [5.425, 3.138, 12.02], [6.745, 7.314, 12.592], [7.72, 6.03, 13.443], [8.8, 9.849, 14.64], [10.156, 4.499, 16.67], [9.33, 7.235, 13.952], [9.168, 3.661, 15.162], [1.964, 6.213, 15.961], [3.052, 6.86, 13.346], [5.993, 10.138, 14.926], [9.003, 8.211, 15.195], [5.4, 9.361, 11.801], [9.267, 0.889, 18.515], [6.225, 5.416, 14.573]]}, "run_times": ["melt and quench of 2 cells with the learned potential PET-MAD, 64 runs (163 atoms): 3,228 to 6,364 s each on 4 vCPUs (AMD EPYC, Intel Xeon).", "r²SCAN relaxation, 128 runs (163 atoms): 107 to 753 s each on 16 vCPUs (AMD EPYC, Intel Xeon).", "HSE06 single point, 4 runs (163 atoms): 547 to 902 s each on 16 vCPUs (AMD EPYC, Intel Xeon)."]}